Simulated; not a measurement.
{"formula": "C12H9ClMnN8", "space_group": "P-1", "property": "orbital make-up of the electronic states", "method": {"name": "r²SCAN+rVV10, with Löwdin's projections of the states", "program": "our DFT code", "known_error": "In our tests on 61 crystals, our DFT code and VASP agreed within 0.05 eV on a centre and 1 point on a share nine times in ten, but another choice of orbitals often changes a share by 10 to 60% of itself, and typically moves a centre by 0.1 eV, or by 0.3 for an early metal's d and 0.7 for a metal's p."}, "notes": ["Our DFT code projects the states on free atoms' orbitals, made orthogonal by Löwdin's method, and our own script averages over energy, so counts and shares are approximate.", "A shell's centre is the mean energy of the middle 80% of its filled states, over all its element's atoms, and its marks are the means around their 10% and 90% points. Its count includes its share of the bonds, so a formally empty shell has one too.", "Energies are from the valence-band top, and states are counted down to −12 eV. A shell may have gaps between its marks, so its centre is a mean and needn't be a level. Weight in a distant band can pull a mark far out, and the centre too.", "The shares of the highest filled and the lowest empty state are means over any states that are degenerate with them. Those within 0.3 eV can differ, since a flatter band nearby can outweigh that state.", "The rest of the states lies in shells that aren't named, such as most elements' outer s, or in no orbital, as between the atoms. Most metals' empty p shells aren't projected on, so their neighbours' counts and shares take in part of that weight.", "The remaining notes are on the crystal's structure and ground state.", "r²SCAN makes azides too stable beside N₂. So an azide can seem stable though the real one would release energy by giving off N₂.", "Without a U, the gap in r²SCAN+rVV10 of a compound with moments on an open d shell can be several times too narrow.", "r²SCAN+rVV10 can choose the wrong magnetic order, or give one to a crystal that really has none."], "caution": "Some of these results are doubtful; see the notes after them.", "values": {"filled_shells": {"Mn 3d": {"electrons_per_atom": 5.2, "centre_eV": -2.07, "lower_mark_eV": -4.9, "upper_mark_eV": -0.2}, "C 2p": {"electrons_per_atom": 2.6, "centre_eV": -5.96, "lower_mark_eV": -9.6, "upper_mark_eV": -2.5}, "N 2p": {"electrons_per_atom": 3.3, "centre_eV": -5.49, "lower_mark_eV": -8.6, "upper_mark_eV": -1.4}, "H 1s": {"electrons_per_atom": 0.6, "centre_eV": -6.95, "lower_mark_eV": -10.0, "upper_mark_eV": -4.3}, "Cl 3p": {"electrons_per_atom": 5.0, "centre_eV": -4.55, "lower_mark_eV": -7.9, "upper_mark_eV": -2.9}}, "shares_within_0.3_eV_of_the_valence_band_top_percent": {"Mn 3d": 50, "N 2p": 41, "C 2p": 2, "H 1s": 1, "the rest": 7}, "shares_within_0.3_eV_of_the_conduction_band_bottom_percent": {"C 2p": 67, "N 2p": 27, "Cl 3p": 1, "Mn 3d": 1, "the rest": 3}, "shares_of_the_highest_filled_state_percent": {"Mn 3d": 49, "N 2p": 42, "C 2p": 2, "the rest": 7}, "shares_of_the_lowest_empty_state_percent": {"C 2p": 66, "N 2p": 28, "Cl 3p": 1, "Mn 3d": 1, "the rest": 3}}, "structure": {"cell": {"a": 7.851, "b": 9.488, "c": 9.789, "alpha": 72.31, "beta": 78.78, "gamma": 80.06}, "sites": [["Mn", "2i", 0.1526, 0.0727, 0.0482], ["C", "2i", -0.0009, 0.2542, 0.2623], ["C", "2i", 0.0793, 0.7061, 0.6119], ["C", "2i", 0.1098, 0.3526, 0.1511], ["C", "2i", 0.1299, 0.9621, 0.663], ["C", "2i", 0.1876, 0.8007, 0.5091], ["C", "2i", 0.2153, 0.9297, 0.5356], ["C", "2i", 0.286, 0.4205, 0.9248], ["C", "2i", 0.3123, 0.5607, 0.9319], ["C", "2i", 0.3688, 0.3733, 0.8036], ["C", "2i", 0.4209, 0.6487, 0.8225], ["C", "2i", 0.4802, 0.4592, 0.6951], ["C", "2i", 0.4945, 0.4035, 0.2946], ["N", "2i", 0.0245, 0.8731, 0.762], ["N", "2i", 0.045, 0.8615, 0.0969], ["N", "2i", 0.0628, 0.7501, 0.1943], ["N", "2i", 0.0801, 0.6421, 0.2877], ["N", "2i", 0.1812, 0.3216, 0.0319], ["N", "2i", 0.349, 0.0002, 0.191], ["N", "2i", 0.3459, 0.0191, 0.876], ["N", "2i", 0.5012, 0.9906, 0.1549], ["H", "2i", 0.0541, 0.6037, 0.5962], ["H", "2i", 0.1266, 0.4533, 0.1763], ["H", "2i", 0.1466, 0.0625, 0.687], ["H", "2i", 0.248, 0.7757, 0.4085], ["H", "2i", 0.2489, 0.6038, 0.022], ["H", "2i", 0.2983, 1.006, 0.457], ["H", "2i", 0.3444, 0.2676, 0.7952], ["H", "2i", 0.4382, 0.7574, 0.828], ["H", "2i", 0.454, 0.5795, 0.397], ["Cl", "2i", 0.3581, 0.2947, 0.4325]], "relaxed_in": "r²SCAN+rVV10", "starting_structure": "a measured one from the Crystallography Open Database"}, "ground_state": {"method": "r²SCAN+rVV10", "program": "our DFT code", "energy_above_hull_meV_per_atom": 337, "magnetic_order": "antiferromagnetic"}, "notes_on_the_results": {"notes": ["What a shell has below the lowest energy that is counted, as in the 2s bands of N, O and F, is left out, so its count can be short. That limit may run through a band here, so the marks and centres of H 1s may depend on it.", "The remaining notes are on the crystal's structure and ground state.", "Its volume ends 7% smaller than in the measured structure from which it began. The calculation leaves out thermal and zero-point expansion."]}, "run_times": {"this_property": ["Our DFT code, r²SCAN+rVV10 single point with density of states (124 atoms, 48 k-points, 180-point k-mesh for the density of states, spin-polarised): 38 min on 16 vCPUs (AMD EPYC)."]}}